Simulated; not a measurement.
{"formula": "Hg5SeS4", "space_group": "P3m1", "property": "lattice thermal conductivity", "of": {"temperature_K": 300}, "method": {"name": "the phonons' Boltzmann equation by relaxation times, with three-phonon and isotope scattering but none by electrons, and wave-like tunnelling between branches, on forces from r²SCAN+rVV10", "program": "The DFT code and phono3py 4.13, with our own scripts for the force constants", "known_error": "In our tests near 300 K, some in PBEsol, crystals that were too anharmonic for this method or had imaginary modes came out at 0.3 to 4 times the measured value."}, "notes": ["Se and S are ordered here on sites with like surroundings, over which a real sample may mix them at random. The conductivity is the ordered model's. Scattering by disorder is left out, so the disordered alloy's may be several times lower, above all where it mixes unlike masses.", "An element's sites are numbered in the order in which the structure lists them.", "The supercells' electrons are smeared by 0.2 eV, which weakens any anomaly that comes from the Fermi surface.", "The values leave out spin–orbit coupling."], "caution": "Some of these results are doubtful; see the notes after them.", "structure": {"cell": {"a": 4.202, "c": 34.362}, "sites": [["Hg", "1a", 0, 0, 0], ["Hg", "1a", 0, 0, 0.1965], ["Hg", "1a", 0, 0, 0.3931], ["Hg", "1a", 0, 0, 0.5981], ["Hg", "1a", 0, 0, 0.8033], ["Hg", "1b", "1/3", "2/3", 0.0983], ["Hg", "1b", "1/3", "2/3", 0.2948], ["Hg", "1b", "1/3", "2/3", 0.491], ["Hg", "1b", "1/3", "2/3", 0.696], ["Hg", "1b", "1/3", "2/3", 0.9017], ["Se", "1a", 0, 0, 0.5206], ["Se", "1a", 0, 0, 0.7257], ["S", "1a", 0, 0, 0.1219], ["S", "1a", 0, 0, 0.3185], ["S", "1a", 0, 0, 0.9253], ["S", "1b", "1/3", "2/3", 0.0236], ["S", "1b", "1/3", "2/3", 0.2202], ["S", "1b", "1/3", "2/3", 0.4169], ["S", "1b", "1/3", "2/3", 0.622], ["S", "1b", "1/3", "2/3", 0.827]], "relaxed_in": "r²SCAN+rVV10", "starting_structure": "a calculated one from the Alexandria database"}, "values": {"conductivity_W_per_m_K": null}, "ground_state": {"method": "r²SCAN+rVV10", "program": "dft", "energy_above_hull_meV_per_atom": 45, "magnetic_order": "none"}, "notes_on_the_results": {"notes": ["The conductivity isn't settled, since the fitted force constants give imaginary phonons, among them one of 2i cm⁻¹ at M (in the Brillouin zone of P3m1), moving the atoms mostly perpendicular to c, with 85% of its kinetic energy on Hg (54% on Hg8 and 17% on Hg9) and 15% on Se (11% on Se1), which may be the fit's error or a real instability.", "With the imaginary modes simply left out, phono3py gives 0.56 W/(m K) at 300 K, as a mean over directions, with principal values from 0.50 to 0.59. That is by relaxation times and tunnelling, and without four-phonon scattering. It may be far off, and counts as no value. In our test in DFT, five real crystals with modes of up to 110i cm⁻¹ came out at 0.3 to 1.9 times their measured conductivities.", "In r²SCAN+rVV10 the crystal has no gap, or one of under 0.1 eV. Heat that electrons carry, which is most of a good metal's, is left out, and so is their scattering of phonons. In our test, InAs, InSb and black phosphorus, whose calculated gaps are under 0.1 eV, came within 13% of their measured conductivities. Cu, TiC and θ-TaN came within 15% of the lattice's part in published calculations that have that scattering, but W was 4 times as high. Al was about 2 to 3.5 times as high as published even without it. TiN, HfN, TaC and NbC, which were checked for their high values, were 4 to 9 times as high as published lattice parts.", "Its harmonic spectrum, by frozen waves, leaves it unsettled whether any mode is imaginary. The lowest came out at 4i cm⁻¹ at M.", "The remaining notes are on the crystal's structure and ground state.", "The ground state's bands, in r²SCAN+rVV10, touch or overlap only slightly, and that functional can close a real gap."]}, "run_times": {"this_property": ["Drawing of randomly displaced supercells: 2 s on 4 vCPUs (AMD EPYC).", "r²SCAN+rVV10 single point, 74 runs: from 41 s (60 atoms, 16 k-points) to 3.6 min (100 atoms, 12 k-points) on 16 vCPUs, summing to 1.8 h.", "phono3py, harmonic phonons, after a fit of force constants to given forces (20 atoms, 363 q-points): 1.9 min on 16 vCPUs (AMD EPYC).", "phono3py, phonon Boltzmann transport by relaxation times with three-phonon scattering, after a fit of force constants to given forces (20 atoms, 363 q-points): 3.7 min on 16 vCPUs (AMD EPYC).", "Together these used 30 vCPU-hours."]}}